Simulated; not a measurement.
{"material": "amorphous Si₀.₈Hf₀.₂O₂ on Ge₇Sn", "family": "amorphous insulators on silicon, germanium and other cubic channels", "design": {"channel": "Ge7Sn", "host": "Si", "guest": "Hf", "share": 0.2, "nitrogen": 0}, "what": "one periodic stack of amorphous Si₀.₈Hf₀.₂O₂ and Ge₇Sn(001), with two interfaces", "formula": "Hf10Sn12Ge76O116Si40", "method": "A stack is periodic, with two abrupt interfaces on Ge₇Sn(001), and has no native oxide, interlayer, hydrogen or fixed charge. The insulator has just enough extra anions to take the electrons of the faces' cut bonds. The channel is an unstrained, ordered cell of eight atoms, and not a random alloy. The insulator was melted and quenched between the faces by the learned potential PET-MAD, with every mass set to 25 u, under restraints that keep the channel whole, its back bonds free of anions, the anions apart and the film unpolarised. Then r²SCAN relaxed it for up to about eight steps at one k-point, with the channel's inner planes held, and lined up the two sides by the potentials at their atoms. The insulator's edges are medians over 6 cells of the glass alone, which PET-MAD quenched and r²SCAN relaxed. They are from PBE0 with 1/ε∞ of exact exchange, in one snapshot of PET-MAD's zero-point and 300 K vibrations. The channel's edges are HSE06's at r²SCAN's lattice, with the valence edge raised as spin–orbit coupling raises r²SCAN's. The code is our DFT code, but for the channel's lattice and spin–orbit shift and the glass's ε∞, which are VASP's.", "check_against_measurements": {"summary": "This method failed its check, against internal photoemission from one group on 12 channels and photoemission from seven groups on silicon. Between channels, a change in the insulator's conduction edge over the channel's valence edge was 0.68 eV off (root mean square), where 0.5 was allowed and predicting no change gives 0.70. A change of insulator was 0.69 eV off for electrons, against 0.64, and 0.87 for holes, against 0.92. Without silica, both were about twice as far off as predicting no change. Against internal photoemission, the conduction edges of insulators other than silica lay 0.5 eV too low on silicon, on average, and 0.5 eV too high on germanium. Barriers for holes were 0.7 eV too high on average, and Al₂O₃'s and HfO₂'s on silicon 0.9 to 2.3 eV too high. Nine of the alloy channels weren't compared, SiGe among them. The channel's gap, which the barrier for electrons subtracts, is unchecked, as are the density, the permittivity and the bonds.", "properties": {}}, "caveats": ["The potential feels no long-range field, and it sets where the ions near the interface end up, and so the interface's dipole. Melting eight pairs again in r²SCAN moved their mean barriers by up to 0.7 eV, and the standard errors leave that out.", "A stack has a gap if r²SCAN gives it over 0.3 eV at its one k-point. The others are averaged in, and the mean is unsound if they are the majority.", "By our own rule, a cell is partly crystallised if its cations' strongest Bragg peak is over half a perfect crystal's. Glassy ones have 0.15 to 0.4 of it, and some lie between.", "The hybrid's gaps of these glasses can miss those of real films by about 2 eV either way. Silica's is 9.9 eV against a measured 8.9 (Afanas'ev and Stesmans, 2000)."], "caution": "Some of these results are doubtful; see the notes after them.", "this_stack": {"electron_barrier_ev": 4.049, "hole_barrier_ev": 4.888, "r2scan_gap_at_one_k_point_ev": 0.371}, "mean_of_all_stacks": {"electron_barrier_ev": 4.623, "hole_barrier_ev": 4.314, "percent_with_a_gap": 90.0}, "partly_crystallised": false, "strongest_bragg_peak_of_the_cations": 0.163, "mean_atom_of_the_channel_faces": {"bonds_to_insulator_anions": 2.0, "bonds_to_insulator_cations": 0.062, "bonds_along_the_face": 0.0, "share_with_under_four_bonds": 0.062}, "largest_force_left_ev_angstrom": 0.498, "quench_ps": 13.8, "structure_from_learned_potential": {"lattice_angstrom": [[11.592, 0.0, 0.0], [0.0, 11.592, 0.0], [0.0, 0.0, 34.087]], "sites_fractional": [["Ge", 0.0454, 0.0272, 0.4258], ["Ge", 0.2482, 0.237, 0.4379], ["Ge", 0.0538, 0.4778, 0.4294], ["Ge", 0.2697, 0.7916, 0.4231], ["Ge", 0.494, 0.9694, 0.4271], ["Ge", 0.7443, 0.2722, 0.4308], ["Ge", 0.5368, 0.5181, 0.4197], ["Ge", 0.7376, 0.7362, 0.4347], ["Ge", 0.1456, 0.3576, 0.3812], ["Sn", 0.3933, 0.1354, 0.3882], ["Ge", 0.1363, 0.8913, 0.3801], ["Sn", 0.3701, 0.6249, 0.3843], ["Ge", 0.6457, 0.3866, 0.3794], ["Sn", 0.8768, 0.1313, 0.3889], ["Ge", 0.6365, 0.869, 0.3851], ["Sn", 0.8988, 0.6232, 0.3943], ["Ge", 0.0031, 0.2515, 0.3409], ["Ge", 0.2598, 0.0119, 0.3398], ["Ge", 0.0082, 0.7568, 0.3433], ["Ge", 0.2488, 0.4948, 0.3394], ["Ge", 0.5132, 0.2625, 0.3408], ["Ge", 0.7504, 0.0002, 0.3427], ["Ge", 0.5056, 0.7531, 0.3411], ["Ge", 0.7668, 0.5121, 0.3408], ["Ge", 0.125, 0.125, 0.299], ["Ge", 0.375, 0.375, 0.299], ["Ge", 0.125, 0.625, 0.299], ["Ge", 0.375, 0.875, 0.299], ["Ge", 0.625, 0.125, 0.299], ["Ge", 0.875, 0.375, 0.299], ["Ge", 0.625, 0.625, 0.299], ["Ge", 0.875, 0.875, 0.299], ["Ge", 0.0041, 0.9959, 0.2579], ["Ge", 0.2459, 0.2541, 0.2579], ["Ge", 0.0041, 0.4959, 0.2579], ["Ge", 0.2459, 0.7541, 0.2579], ["Ge", 0.5041, 0.9959, 0.2579], ["Ge", 0.7459, 0.2541, 0.2579], ["Ge", 0.5041, 0.4959, 0.2579], ["Ge", 0.7459, 0.7541, 0.2579], ["Ge", 0.125, 0.375, 0.214], ["Sn", 0.375, 0.125, 0.214], ["Ge", 0.125, 0.875, 0.214], ["Sn", 0.375, 0.625, 0.214], ["Ge", 0.625, 0.375, 0.214], ["Sn", 0.875, 0.125, 0.214], ["Ge", 0.625, 0.875, 0.214], ["Sn", 0.875, 0.625, 0.214], ["Ge", 0.0041, 0.2541, 0.17], ["Ge", 0.2459, 0.9959, 0.17], ["Ge", 0.0041, 0.7541, 0.17], ["Ge", 0.2459, 0.4959, 0.17], ["Ge", 0.5041, 0.2541, 0.17], ["Ge", 0.7459, 0.9959, 0.17], ["Ge", 0.5041, 0.7541, 0.17], ["Ge", 0.7459, 0.4959, 0.17], ["Ge", 0.125, 0.125, 0.1289], ["Ge", 0.375, 0.375, 0.1289], ["Ge", 0.125, 0.625, 0.1289], ["Ge", 0.375, 0.875, 0.1289], ["Ge", 0.625, 0.125, 0.1289], ["Ge", 0.875, 0.375, 0.1289], ["Ge", 0.625, 0.625, 0.1289], ["Ge", 0.875, 0.875, 0.1289], ["Ge", 0.0118, 0.9921, 0.0892], ["Ge", 0.2476, 0.2488, 0.0853], ["Ge", 0.9991, 0.4989, 0.0854], ["Ge", 0.2553, 0.7437, 0.0889], ["Ge", 0.4968, 0.0054, 0.0868], ["Ge", 0.7406, 0.2607, 0.0905], ["Ge", 0.5011, 0.4998, 0.0867], ["Ge", 0.7521, 0.75, 0.0854], ["Ge", 0.1022, 0.3533, 0.0444], ["Sn", 0.3677, 0.1209, 0.0345], ["Ge", 0.1585, 0.8877, 0.05], ["Sn", 0.3635, 0.6092, 0.0392], ["Ge", 0.6279, 0.3833, 0.0452], ["Sn", 0.8464, 0.1011, 0.0527], ["Ge", 0.6237, 0.8801, 0.0474], ["Sn", 0.8824, 0.6304, 0.0358], ["Ge", 0.945, 0.2427, 0.0039], ["Ge", 0.2564, 0.9677, 0.9862], ["Ge", 0.0241, 0.7903, 0.0053], ["Ge", 0.2285, 0.4594, 0.9992], ["Ge", 0.5349, 0.2463, 0.9995], ["Ge", 0.6811, 0.0191, 0.9933], ["Ge", 0.4874, 0.7676, 0.0043], ["Ge", 0.767, 0.4681, 0.9961], ["O", 0.6896, 0.1191, 0.5178], ["O", 0.1324, 0.2755, 0.8451], ["O", 0.9075, 0.3422, 0.7159], ["O", 0.8024, 0.0774, 0.6697], ["O", 0.6198, 0.201, 0.4484], ["O", 0.4419, 0.4653, 0.8306], ["O", 0.155, 0.9424, 0.7688], ["O", 0.624, 0.9664, 0.6372], ["O", 0.168, 0.1483, 0.783], ["O", 0.803, 0.3366, 0.4742], ["O", 0.3375, 0.6249, 0.5816], ["Si", 0.1377, 0.1867, 0.8825], ["Si", 0.5024, 0.1807, 0.8341], ["O", 0.3228, 0.8763, 0.8417], ["O", 0.8668, 0.9889, 0.5332], ["Hf", 0.5071, 0.8969, 0.9288], ["Si", 0.8608, 0.6726, 0.8629], ["Hf", 0.8053, 0.0078, 0.7258], ["Si", 0.5278, 0.7318, 0.76], ["Si", 0.1122, 0.0438, 0.5813], ["O", 0.9602, 0.4048, 0.6217], ["O", 0.6634, 0.3903, 0.7147], ["Si", 0.3031, 0.3034, 0.6808], ["O", 0.3528, 0.9442, 0.9126], ["O", 0.1685, 0.609, 0.5265], ["Si", 0.8407, 0.7769, 0.6185], ["O", 0.7541, 0.7117, 0.6498], ["Si", 0.9265, 0.0068, 0.961], ["O", 0.1693, 0.4654, 0.584], ["Si", 0.2578, 0.3861, 0.9305], ["Si", 0.2187, 0.7052, 0.6878], ["O", 0.5692, 0.6144, 0.7408], ["O", 0.0164, 0.022, 0.8247], ["Si", 0.4172, 0.534, 0.8713], ["O", 0.2062, 0.0675, 0.875], ["O", 0.0029, 0.1518, 0.8879], ["Si", 0.6846, 0.0521, 0.8723], ["O", 0.4993, 0.8144, 0.7227], ["Hf", 0.5237, 0.4824, 0.7068], ["O", 0.4927, 0.2673, 0.7937], ["O", 0.4086, 0.3918, 0.6751], ["Si", 0.845, 0.445, 0.6435], ["O", 0.9871, 0.5557, 0.7524], ["O", 0.9254, 0.5924, 0.83], ["O", 0.6371, 0.9963, 0.7252], ["O", 0.3502, 0.653, 0.8594], ["O", 0.0222, 0.3647, 0.4629], ["O", 0.955, 0.7301, 0.8918], ["O", 0.1788, 0.3679, 0.6903], ["O", 0.5394, 0.0086, 0.4746], ["Si", 0.7516, 0.0205, 0.631], ["O", 0.5173, 0.4545, 0.4658], ["O", 0.0589, 0.169, 0.593], ["O", 0.7668, 0.2023, 0.7364], ["O", 0.4217, 0.4232, 0.531], ["O", 0.5383, 0.5608, 0.8939], ["O", 0.82, 0.6774, 0.7664], ["Hf", 0.6832, 0.7395, 0.5389], ["O", 0.0303, 0.776, 0.7476], ["O", 0.4321, 0.8582, 0.6188], ["O", 0.2476, 0.0505, 0.5915], ["O", 0.7496, 0.7582, 0.4852], ["O", 0.1547, 0.846, 0.89], ["O", 0.6821, 0.1581, 0.9039], ["Si", 0.887, 0.5592, 0.7857], ["O", 0.1065, 0.6179, 0.6917], ["O", 0.7459, 0.0932, 0.5899], ["O", 0.8187, 0.0225, 0.8647], ["O", 0.1984, 0.2664, 0.9158], ["O", 0.8141, 0.9153, 0.7774], ["O", 0.99, 0.9603, 0.4685], ["Hf", 0.3476, 0.1387, 0.7687], ["O", 0.555, 0.7549, 0.9577], ["Si", 0.5826, 0.1352, 0.4887], ["Si", 0.5073, 0.9533, 0.7199], ["O", 0.2482, 0.7638, 0.7296], ["Si", 0.2282, 0.6253, 0.4847], ["Si", 0.157, 0.8014, 0.7632], ["O", 0.3343, 0.4509, 0.8975], ["O", 0.1973, 0.7353, 0.803], ["O", 0.9846, 0.1344, 0.9679], ["O", 0.2848, 0.3294, 0.7934], ["O", 0.3289, 0.2172, 0.7179], ["O", 0.2819, 0.2886, 0.4862], ["Si", 0.3312, 0.1584, 0.6017], ["O", 0.7671, 0.5966, 0.8871], ["O", 0.3265, 0.3614, 0.9726], ["O", 0.4196, 0.7242, 0.7904], ["O", 0.6181, 0.6422, 0.431], ["O", 0.4445, 0.9957, 0.6798], ["Hf", 0.9283, 0.7076, 0.7088], ["O", 0.1516, 0.1207, 0.4466], ["O", 0.7957, 0.7704, 0.8376], ["O", 0.9456, 0.9232, 0.9991], ["Hf", 0.0433, 0.4538, 0.7085], ["O", 0.5013, 0.2574, 0.8739], ["O", 0.5524, 0.0148, 0.9656], ["Si", 0.9737, 0.037, 0.5081], ["Si", 0.0407, 0.8165, 0.9151], ["O", 0.1789, 0.5346, 0.4524], ["O", 0.7484, 0.5102, 0.6172], ["O", 0.8311, 0.9125, 0.6176], ["Si", 0.7384, 0.0237, 0.5483], ["O", 0.3659, 0.6081, 0.4886], ["Hf", 0.8886, 0.2772, 0.7741], ["Si", 0.9302, 0.3074, 0.4929], ["O", 0.9644, 0.0951, 0.7531], ["O", 0.427, 0.003, 0.7548], ["O", 0.9474, 0.1688, 0.4942], ["O", 0.069, 0.9248, 0.6025], ["O", 0.3326, 0.6496, 0.6691], ["Hf", 0.4317, 0.6907, 0.6231], ["O", 0.6689, 0.1663, 0.0072], ["O", 0.5701, 0.6129, 0.5218], ["O", 0.8265, 0.4338, 0.7869], ["Si", 0.4864, 0.9787, 0.6349], ["O", 0.4535, 0.0947, 0.61], ["Si", 0.0649, 0.0428, 0.7808], ["Si", 0.1551, 0.2842, 0.7994], ["O", 0.1655, 0.4782, 0.9506], ["Si", 0.6034, 0.272, 0.907], ["Si", 0.0903, 0.8005, 0.6221], ["O", 0.7874, 0.0119, 0.9563], ["Si", 0.3784, 0.292, 0.5219], ["O", 0.9569, 0.3565, 0.5362], ["O", 0.9801, 0.9407, 0.9235], ["O", 0.6613, 0.9064, 0.5486], ["O", 0.175, 0.8107, 0.6593], ["O", 0.6151, 0.9402, 0.8869], ["O", 0.7812, 0.3252, 0.6569], ["O", 0.6788, 0.3847, 0.8951], ["O", 0.2858, 0.2308, 0.6394], ["Si", 0.4145, 0.3886, 0.7929], ["O", 0.4826, 0.2069, 0.5102], ["O", 0.5578, 0.5864, 0.6563], ["Si", 0.3244, 0.7459, 0.8238], ["O", 0.3764, 0.8626, 0.9848], ["O", 0.5466, 0.2895, 0.9497], ["O", 0.3817, 0.8773, 0.4422], ["O", 0.5966, 0.6827, 0.5942], ["O", 0.8547, 0.8547, 0.7032], ["Si", 0.257, 0.9371, 0.8788], ["Si", 0.7656, 0.7951, 0.7919], ["O", 0.8822, 0.205, 0.8253], ["Si", 0.2033, 0.5959, 0.5723], ["O", 0.6284, 0.7872, 0.787], ["O", 0.4217, 0.4491, 0.7523], ["O", 0.3258, 0.2444, 0.5634], ["O", 0.6886, 0.5235, 0.9554], ["O", 0.8638, 0.3551, 0.9798], ["Si", 0.7705, 0.3073, 0.7038], ["Hf", 0.0559, 0.338, 0.582], ["O", 0.2007, 0.7528, 0.4674], ["O", 0.3854, 0.1129, 0.8264], ["O", 0.0585, 0.3426, 0.7725], ["O", 0.089, 0.0283, 0.5346], ["Si", 0.4735, 0.5291, 0.5041], ["O", 0.9663, 0.7506, 0.64], ["O", 0.897, 0.5318, 0.6782], ["Si", 0.6683, 0.5192, 0.908], ["O", 0.1308, 0.6991, 0.5934], ["Si", 0.9276, 0.0988, 0.8516], ["Si", 0.6683, 0.6188, 0.6289], ["O", 0.6198, 0.1051, 0.8331], ["O", 0.8193, 0.7222, 0.5756], ["O", 0.0745, 0.7575, 0.9571]]}, "structure_after_r2scan": {"lattice_angstrom": [[11.592, 0.0, 0.0], [0.0, 11.592, 0.0], [0.0, 0.0, 34.087]], "sites_fractional": [["Ge", 0.0362, 0.019, 0.4236], ["Ge", 0.2382, 0.2293, 0.4342], ["Ge", 0.038, 0.4666, 0.4242], ["Ge", 0.2569, 0.778, 0.4197], ["Ge", 0.4801, 0.9545, 0.4257], ["Ge", 0.7254, 0.2606, 0.4286], ["Ge", 0.5272, 0.5113, 0.4184], ["Ge", 0.7257, 0.7261, 0.4341], ["Ge", 0.1436, 0.3545, 0.3786], ["Sn", 0.3902, 0.1271, 0.3887], ["Ge", 0.1299, 0.887, 0.3781], ["Sn", 0.3657, 0.6185, 0.3825], ["Ge", 0.6378, 0.3823, 0.3784], ["Sn", 0.8704, 0.1291, 0.3885], ["Ge", 0.6319, 0.8635, 0.3855], ["Sn", 0.8903, 0.621, 0.3937], ["Ge", 0.9992, 0.2484, 0.3397], ["Ge", 0.2563, 0.0093, 0.3391], ["Ge", 0.0034, 0.753, 0.3418], ["Ge", 0.2458, 0.4913, 0.3372], ["Ge", 0.5074, 0.2566, 0.3402], ["Ge", 0.7461, 0.9958, 0.342], ["Ge", 0.5033, 0.7501, 0.3405], ["Ge", 0.7616, 0.5078, 0.3401], ["Ge", 0.125, 0.125, 0.299], ["Ge", 0.375, 0.375, 0.299], ["Ge", 0.125, 0.625, 0.299], ["Ge", 0.375, 0.875, 0.299], ["Ge", 0.625, 0.125, 0.299], ["Ge", 0.875, 0.375, 0.299], ["Ge", 0.625, 0.625, 0.299], ["Ge", 0.875, 0.875, 0.299], ["Ge", 0.0041, 0.9959, 0.2579], ["Ge", 0.2459, 0.2541, 0.2579], ["Ge", 0.0041, 0.4959, 0.2579], ["Ge", 0.2459, 0.7541, 0.2579], ["Ge", 0.5041, 0.9959, 0.2579], ["Ge", 0.7459, 0.2541, 0.2579], ["Ge", 0.5041, 0.4959, 0.2579], ["Ge", 0.7459, 0.7541, 0.2579], ["Ge", 0.125, 0.375, 0.214], ["Sn", 0.375, 0.125, 0.214], ["Ge", 0.125, 0.875, 0.214], ["Sn", 0.375, 0.625, 0.214], ["Ge", 0.625, 0.375, 0.214], ["Sn", 0.875, 0.125, 0.214], ["Ge", 0.625, 0.875, 0.214], ["Sn", 0.875, 0.625, 0.214], ["Ge", 0.0041, 0.2541, 0.17], ["Ge", 0.2459, 0.9959, 0.17], ["Ge", 0.0041, 0.7541, 0.17], ["Ge", 0.2459, 0.4959, 0.17], ["Ge", 0.5041, 0.2541, 0.17], ["Ge", 0.7459, 0.9959, 0.17], ["Ge", 0.5041, 0.7541, 0.17], ["Ge", 0.7459, 0.4959, 0.17], ["Ge", 0.125, 0.125, 0.1289], ["Ge", 0.375, 0.375, 0.1289], ["Ge", 0.125, 0.625, 0.1289], ["Ge", 0.375, 0.875, 0.1289], ["Ge", 0.625, 0.125, 0.1289], ["Ge", 0.875, 0.375, 0.1289], ["Ge", 0.625, 0.625, 0.1289], ["Ge", 0.875, 0.875, 0.1289], ["Ge", 0.0014, 0.994, 0.0877], ["Ge", 0.2474, 0.2476, 0.0854], ["Ge", 0.997, 0.4988, 0.0853], ["Ge", 0.2474, 0.7505, 0.0884], ["Ge", 0.4958, 0.0044, 0.087], ["Ge", 0.73, 0.2734, 0.0933], ["Ge", 0.4974, 0.5018, 0.0868], ["Ge", 0.7507, 0.7475, 0.086], ["Ge", 0.0998, 0.3524, 0.0449], ["Sn", 0.3643, 0.1165, 0.0354], ["Ge", 0.1489, 0.8915, 0.0478], ["Sn", 0.3551, 0.6099, 0.0395], ["Ge", 0.6244, 0.3882, 0.0446], ["Sn", 0.8436, 0.1335, 0.0531], ["Ge", 0.614, 0.868, 0.0486], ["Sn", 0.8781, 0.6287, 0.0349], ["Ge", 0.9421, 0.2503, 0.0001], ["Ge", 0.2479, 0.9732, 0.9873], ["Ge", 0.0122, 0.7923, 0.0044], ["Ge", 0.2247, 0.4567, 0.0008], ["Ge", 0.5428, 0.2334, 0.0051], ["Ge", 0.6709, 0.9947, 0.9937], ["Ge", 0.4772, 0.7653, 0.004], ["Ge", 0.7593, 0.4715, 0.9945], ["O", 0.6726, 0.1068, 0.5142], ["O", 0.1132, 0.2762, 0.8454], ["O", 0.886, 0.3421, 0.7147], ["O", 0.7807, 0.0681, 0.6662], ["O", 0.6001, 0.187, 0.445], ["O", 0.4185, 0.4713, 0.8321], ["O", 0.1315, 0.946, 0.7681], ["O", 0.5983, 0.9623, 0.6345], ["O", 0.1473, 0.1542, 0.7818], ["O", 0.7822, 0.3212, 0.4729], ["O", 0.3142, 0.6177, 0.5818], ["Si", 0.1146, 0.1898, 0.8833], ["Si", 0.4768, 0.1818, 0.8378], ["O", 0.3018, 0.8831, 0.8414], ["O", 0.8494, 0.9761, 0.5295], ["Hf", 0.4885, 0.902, 0.9308], ["Si", 0.8381, 0.6747, 0.86], ["Hf", 0.7848, 0.0137, 0.7236], ["Si", 0.5003, 0.7383, 0.7596], ["Si", 0.0879, 0.047, 0.5801], ["O", 0.8906, 0.3853, 0.5962], ["O", 0.6489, 0.398, 0.7084], ["Si", 0.2809, 0.307, 0.6794], ["O", 0.3344, 0.9442, 0.9125], ["O", 0.15, 0.618, 0.5266], ["Si", 0.8173, 0.7612, 0.6174], ["O", 0.7359, 0.6949, 0.6503], ["Si", 0.9137, 0.0079, 0.9602], ["O", 0.1289, 0.4778, 0.5859], ["Si", 0.2384, 0.3885, 0.9316], ["Si", 0.1905, 0.7138, 0.6876], ["O", 0.5406, 0.6211, 0.7396], ["O", 0.9968, 0.0294, 0.8237], ["Si", 0.3949, 0.5403, 0.8728], ["O", 0.1833, 0.0699, 0.8771], ["O", 0.9787, 0.1564, 0.8871], ["Si", 0.6664, 0.0535, 0.8721], ["O", 0.4667, 0.822, 0.7232], ["Hf", 0.5035, 0.4848, 0.7066], ["O", 0.4709, 0.2716, 0.798], ["O", 0.3843, 0.399, 0.6756], ["Si", 0.8136, 0.4221, 0.6327], ["O", 0.9453, 0.555, 0.7457], ["O", 0.8987, 0.5946, 0.826], ["O", 0.6173, 0.9937, 0.722], ["O", 0.3289, 0.6599, 0.8608], ["O", 0.9867, 0.3327, 0.4445], ["O", 0.9344, 0.7313, 0.8885], ["O", 0.1538, 0.3689, 0.6863], ["O", 0.5174, 0.9978, 0.4738], ["Si", 0.7282, 0.0096, 0.6279], ["O", 0.506, 0.4482, 0.4647], ["O", 0.0377, 0.1757, 0.5884], ["O", 0.742, 0.2045, 0.7339], ["O", 0.4022, 0.4146, 0.5286], ["O", 0.5165, 0.5652, 0.8955], ["O", 0.7904, 0.6831, 0.764], ["Hf", 0.663, 0.7276, 0.5373], ["O", 0.0052, 0.7748, 0.7512], ["O", 0.4022, 0.8596, 0.6183], ["O", 0.2218, 0.0519, 0.5925], ["O", 0.7363, 0.7444, 0.485], ["O", 0.1358, 0.8455, 0.889], ["O", 0.6752, 0.1619, 0.9023], ["Si", 0.8539, 0.5619, 0.7822], ["O", 0.0784, 0.6263, 0.6917], ["O", 0.7286, 0.0803, 0.5865], ["O", 0.7986, 0.0214, 0.8621], ["O", 0.1736, 0.2718, 0.9164], ["O", 0.791, 0.9191, 0.775], ["O", 0.9829, 0.9478, 0.4662], ["Hf", 0.3288, 0.15, 0.7691], ["O", 0.5459, 0.7602, 0.9573], ["Si", 0.5635, 0.1245, 0.4861], ["Si", 0.4844, 0.9596, 0.7186], ["O", 0.2217, 0.7662, 0.7302], ["Si", 0.2031, 0.6126, 0.4833], ["Si", 0.1334, 0.8045, 0.7645], ["O", 0.3111, 0.4569, 0.8984], ["O", 0.1749, 0.7395, 0.8043], ["O", 0.9739, 0.135, 0.9659], ["O", 0.2615, 0.3372, 0.7933], ["O", 0.3052, 0.2238, 0.7175], ["O", 0.2658, 0.2798, 0.4833], ["Si", 0.3091, 0.1585, 0.6001], ["O", 0.7446, 0.5989, 0.8847], ["O", 0.3156, 0.3591, 0.9715], ["O", 0.3957, 0.7274, 0.7911], ["O", 0.6011, 0.6399, 0.4299], ["O", 0.4224, 0.0011, 0.6783], ["Hf", 0.9105, 0.7167, 0.7092], ["O", 0.145, 0.1106, 0.4433], ["O", 0.7712, 0.7734, 0.8356], ["O", 0.9324, 0.9256, 0.9985], ["Hf", 0.0164, 0.4558, 0.7025], ["O", 0.4804, 0.2505, 0.8795], ["O", 0.5419, 0.019, 0.9676], ["Si", 0.9582, 0.0246, 0.5051], ["Si", 0.0199, 0.8157, 0.9133], ["O", 0.1426, 0.5083, 0.4592], ["O", 0.7003, 0.4931, 0.6183], ["O", 0.7995, 0.8955, 0.6155], ["Si", 0.7212, 0.0116, 0.5447], ["O", 0.3414, 0.593, 0.4849], ["Hf", 0.8624, 0.2819, 0.7732], ["Si", 0.9169, 0.2918, 0.4834], ["O", 0.9428, 0.1001, 0.752], ["O", 0.4119, 0.0183, 0.754], ["O", 0.9304, 0.1544, 0.4896], ["O", 0.0381, 0.9342, 0.6037], ["O", 0.3015, 0.6584, 0.6674], ["Hf", 0.4054, 0.6923, 0.6221], ["O", 0.6761, 0.1323, 0.0182], ["O", 0.544, 0.6078, 0.5209], ["O", 0.7929, 0.4369, 0.7843], ["Si", 0.4613, 0.979, 0.6332], ["O", 0.4309, 0.0932, 0.6073], ["Si", 0.0439, 0.0488, 0.7797], ["Si", 0.132, 0.2887, 0.7996], ["O", 0.1505, 0.4796, 0.9542], ["Si", 0.5915, 0.2702, 0.9095], ["Si", 0.0641, 0.8094, 0.6222], ["O", 0.7746, 0.0143, 0.9565], ["Si", 0.3607, 0.2835, 0.5191], ["O", 0.9708, 0.3565, 0.5207], ["O", 0.9616, 0.9405, 0.9222], ["O", 0.6436, 0.8946, 0.5459], ["O", 0.1408, 0.8217, 0.6615], ["O", 0.5969, 0.9446, 0.889], ["O", 0.7668, 0.3037, 0.6535], ["O", 0.6543, 0.3881, 0.8953], ["O", 0.2718, 0.234, 0.6381], ["Si", 0.3937, 0.3925, 0.795], ["O", 0.4663, 0.1992, 0.5081], ["O", 0.5265, 0.5931, 0.6572], ["Si", 0.3022, 0.7513, 0.8249], ["O", 0.3687, 0.8652, 0.9853], ["O", 0.5569, 0.2784, 0.9552], ["O", 0.3698, 0.8592, 0.4406], ["O", 0.5725, 0.6824, 0.5946], ["O", 0.8447, 0.8649, 0.7013], ["Si", 0.2364, 0.9399, 0.8793], ["Si", 0.74, 0.8006, 0.7901], ["O", 0.8581, 0.2086, 0.8242], ["Si", 0.1776, 0.6029, 0.5726], ["O", 0.6027, 0.7949, 0.7854], ["O", 0.411, 0.4446, 0.7535], ["O", 0.3038, 0.2394, 0.5607], ["O", 0.6762, 0.5283, 0.9548], ["O", 0.8536, 0.3573, 0.9769], ["Si", 0.7518, 0.3067, 0.7005], ["Hf", 0.0321, 0.3412, 0.573], ["O", 0.1762, 0.7333, 0.461], ["O", 0.3584, 0.1191, 0.8278], ["O", 0.0311, 0.3463, 0.7745], ["O", 0.0696, 0.0222, 0.5337], ["Si", 0.452, 0.5207, 0.5018], ["O", 0.9443, 0.7463, 0.6384], ["O", 0.8973, 0.4986, 0.6619], ["Si", 0.6484, 0.5231, 0.9079], ["O", 0.117, 0.715, 0.5931], ["Si", 0.9054, 0.1031, 0.8505], ["Si", 0.6386, 0.6128, 0.6293], ["O", 0.5935, 0.1054, 0.8344], ["O", 0.7967, 0.7023, 0.5751], ["O", 0.0509, 0.7556, 0.9552]]}, "definitions": "The barrier for holes is the channel's valence edge less the insulator's, and that for electrons is the insulator's conduction edge less the channel's. By our own rule, the glass's valence edge passes over one filled level for every 20 anions, which in oxides usually puts it 0.2 to 0.7 eV under the highest, and with nitrogen can put it further. Its conduction edge passes over up to as many empty levels that are spread over fewer than ten atoms.", "notes_on_the_results": {"caveats": ["The channel has next to no gap in this calculation, and any that the real one has would lower the barrier for electrons."]}, "run_times": ["r²SCAN and HSE06 on the channel's crystal in our DFT code (8 atoms): 55 s on 16 vCPUs (Intel Xeon).", "melt, quench and vibrations of the glass with PET-MAD, 6 runs (105 atoms): 878 to 936 s each on 4 vCPUs (Intel Xeon).", "r²SCAN relaxation of the glass in our DFT code, 6 runs (105 atoms): 92 to 231 s each on 16 vCPUs (AMD EPYC, Intel Xeon).", "levels of the glass in our DFT code, once with HSE06 and twice with dielectric-dependent PBE0, 6 runs (105 atoms): 227 to 608 s each on 16 vCPUs (AMD EPYC, Intel Xeon).", "melt and quench of the insulator on the channel with PET-MAD, 10 runs (254 atoms): 871 to 1,329 s each on 16 vCPUs (AMD EPYC, Intel Xeon).", "r²SCAN relaxation of the stack in our DFT code, 10 runs (254 atoms): 253 to 1,025 s each on 16 vCPUs (AMD EPYC, Intel Xeon)."]}